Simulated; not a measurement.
{"formula": "BaAg2MnS4", "space_group": "I222", "property": "band gap", "method": {"name": "HSE06, without phonons or spin–orbit coupling", "program": "dft", "known_error": "In our tests HSE06 left no gap in two magnets that are measured to have one of about 1 eV or more."}, "notes": ["The calculation keeps the crystal's symmetry, so it could miss a gap that needs orbitals or charges to order, or atoms to pair.", "The remaining notes are on the crystal's structure and ground state.", "Without a U, r²SCAN can turn an insulating sulfide or selenide with moments into a metal, as r²SCAN did GaV₄S₈ in our tests, though most such metals had no gap in HSE06 either.", "r²SCAN can give a metal moments that are too large, or that the real one lacks, and can choose the wrong order."], "values": {"band_gap_eV": 0.0}, "structure": {"cell": {"a": 6.328, "b": 7.123, "c": 8.128}, "sites": [["Ag", "4i", 0, 0, 0.3065], ["Ba", "2b", 0.5, 0, 0], ["Mn", "2d", 0, 0.5, 0], ["S", "8k", 0.1797, 0.302, 0.166]], "relaxed_in": "r²SCAN", "starting_structure": "a calculated one from the Alexandria database"}, "ground_state": {"method": "r²SCAN", "program": "dft", "energy_above_hull_meV_per_atom": 70, "band_gap_eV": 0.0, "magnetic_order": "ferromagnetic"}, "notes_on_the_results": {"notes": ["Neither spin has a gap at the Fermi level in HSE06."]}, "run_times": {"this_property": ["HSE06 single point with band energies, 2 runs (8 atoms, 108 k-points, bands at 9 k-points, spin-polarised): 65 to 71 s each on 16 vCPUs (AMD EPYC).", "PBEsol+U single point, 2 runs (8 atoms, 16 k-points, spin-polarised): 8 s each on 4 vCPUs (AMD EPYC).", "PBEsol+U search for the lowest filling of the orbitals (8 atoms, 16 k-points, spin-polarised, light settings): 6 s on 4 vCPUs (AMD EPYC).", "Together these used 38 vCPU-minutes."]}}